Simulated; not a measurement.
{"formula": "Y4Ge5Si2", "space_group": "P2/m", "property": "band gap", "method": {"name": "HSE06, without phonons or spin–orbit coupling", "program": "dft", "known_error": "In our tests HSE06 closed several narrow gaps, of up to 0.3 eV, and an optical one of 0.75 eV. A zero can also be false where the real crystal has a lower symmetry."}, "values": {"band_gap_eV": 0.0}, "structure": {"cell": {"a": 6.901, "b": 4.147, "c": 8.023, "beta": 92.69}, "sites": [["Y", "2m", 0.2548, 0, 0.6122], ["Y", "2m", 0.2677, 0, 0.1293], ["Ge", "1b", 0, 0.5, 0], ["Ge", "2n", 0.0576, 0.5, 0.3441], ["Ge", "2n", 0.3749, 0.5, 0.8744], ["Si", "2n", 0.4112, 0.5, 0.3726]], "relaxed_in": "r²SCAN", "starting_structure": "a calculated one from the Alexandria database"}, "ground_state": {"method": "r²SCAN", "program": "dft", "energy_above_hull_meV_per_atom": 22, "band_gap_eV": 0.0, "magnetic_order": "none"}, "run_times": {"this_property": ["HSE06 single point with band energies (11 atoms, 72 k-points, bands at 11 k-points): 4.6 min on 16 vCPUs (AMD EPYC)."]}}